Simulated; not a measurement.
{"property": "adsorption energy", "adsorbate": "pyrrole", "adsorbate_name": "pyrrole", "adsorbate_formula": "C4H5N", "surface": "bare NiAl(110)", "series": ["Adsorption of aromatic rings on bare NiAl(110), changing the ring", "Adsorption of pyrrole on bare silicides and aluminides, changing the compound"], "definition": "The energy of the slab with one adsorbate, less those of the relaxed clean slab and the free adsorbate, so that a negative one means binding. It has no zero-point, thermal or spin–orbit term.", "method": "Plane-wave PAW DFT, with a dipole correction and Gaussian smearing of 0.2 eV, extrapolated to none. r²SCAN+rVV10 relaxed the slabs at a cutoff of 570 eV with a shifted 2×2 mesh, and their energies are single points with a Γ-centred 3×3 mesh. rev-vdW-DF2 and vdW-DF2 each relaxed the lowest structure and its references again, with no search of its own (so a looser form may be lower in it) and with the slab scaled to its own lattice, at 510 eV (570 for vdW-DF2). The free adsorbate is in a box, at Γ with 0.01 eV of smearing, relaxed from a conformer that the learned potential OrbMol chose. The DFT code's cutoffs are the middle of a smooth edge, and its single points have its search for lower electronic states. The slab's runs have no spin.", "slab": "The slab was cut from the bulk crystal, with 4 atomic layers. The lowest 2 are held at the bulk's places. Its cell has 32 Ni and 32 Al, and one adsorbate on one side, which is 1.08 per nm².", "search": "The learned potential PET-MAD with D3 and another learned potential proposed poses from 240 starts and 58 further moves. DFT took a few steps in 10 trials, and went on to relax 4. The search was for the whole molecule, and didn't look for its reactions, whose products may lie much lower. Starts were put in contact, so a barrier may lie between the gas and a structure here.", "known_errors": "Against 16 measured energies of NH₃ and small organic molecules on Cu, Ag, Au and Pt, r²SCAN+rVV10 failed our check. It missed them by 0.22 eV on average (31% of their mean), always binding too strongly, and changes between like cases by 0.22 eV (42%). The other methods' errors in the energies were 11% in rev-vdW-DF2, 34% in vdW-DF2 and 55% in RPBE (4 cases). Against the RPA on its own structures, on Cu, Ru, Mo and TiN, r²SCAN+rVV10 bound molecules more strongly by 0.42 eV on average (44%, in 38 cases), and atoms and radicals by 0.45 eV (12%, in 17). rev-vdW-DF2 did so by 21% and 13%. In 70 random cases, two searches that were at least as thorough as this one differed by over 0.05 eV in five (by up to 1.2 eV, or about 50%), and in a sixth only one of them found a minimum with the molecule whole. So a lower structure is missed in a few per cent or more. In 25 cases, 1.3 to 2 times the area moved the energy by 0.02 eV on average (1%), and 0.19 at most. On ten metallic faces two more held layers moved CO's and O's energies by 0.06 eV on average (2%), and by 0.13 at most.", "adsorption_energy_eV": {"r²SCAN+rVV10": -0.66, "rev-vdW-DF2": -0.59, "vdW-DF2": -0.42}, "agreement": "The 3 functionals agree on the sign. They span 0.24 eV, or 36% of r²SCAN+rVV10's value.", "log10_of_the_desorption_rate_per_s": {"about": "Only an estimate, which takes the binding energy for the barrier. Its prefactor of 1e16 per second is assumed, and could be off by two or three powers of ten. Each 0.1 eV of error in the energy is about another, and r²SCAN+rVV10 mostly binds too strongly, so the true rate is probably higher, and may lie outside the range. A reaction may come first.", "150 °C": {"r²SCAN+rVV10": 8, "range_over_the_functionals": [8, 11]}, "300 °C": {"r²SCAN+rVV10": 10, "range_over_the_functionals": [10, 12]}}, "in_r²SCAN+rVV10": {"geometry": {"about": "A bond here is a distance within 0.4 Å of the sum of two covalent radii, or 0.3 Å with H.", "binding": "No atom of it is within bonding distance of the surface, and it has no ordinary hydrogen bond.", "pair_that_comes_nearest_to_a_bond_ang": {"adsorbate C to surface Al": 3.07}, "height_of_its_lowest_C_over_the_outermost_Al_and_Ni_ang": 3.13, "largest_move_in_the_slab_but_for_H_ang": {"Al": 0.04}, "shortest_distance_to_its_periodic_images_ang": 5.9}, "parts_of_the_energy_eV": {"straining_the_slab": 0.01, "straining_the_adsorbate": 0.01, "between_its_periodic_images_without_the_slab": 0.0, "joining_the_two_in_those_shapes": -0.68}, "rVV10's_term_within_the_whole_eV": -0.33, "bader_charges_e": {"net_on_the_adsorbate's_atoms": 0.05}, "dipole_of_the_free_adsorbate_debye": 1.89, "work_function_clean_and_covered_eV": [4.87, 4.21], "other_relaxed_structures": [{"binding": "4 of its C are each bonded to 1 Ni of the surface; its N is bonded to 1 Al of the surface.", "closest_bonds": ["adsorbate C (which had bonds to 1 C, 1 H and 1 N) to surface Ni, 1.98 Å", "adsorbate C (which had bonds to 1 C, 1 H and 1 N) to surface Ni, 1.99 Å"], "energy_from_the_same_zero_eV": -0.62}], "structure": {"about": "In Å, from the slab's nearest atom, with z along the outward normal.", "cell_ang": [[11.43, 0.0, 0.0], [-5.715, 8.082, 0.0], [0.0, 0.0, 27.0]], "adsorbate": ["C 2.07 0.71 3.08", "C 0.65 0.71 3.05", "C 0.25 -0.61 3.00", "N 1.37 -1.39 3.02", "C 2.49 -0.60 3.05", "H 2.71 1.58 3.12", "H 0.00 1.56 3.06", "H -0.74 -1.05 2.98", "H 1.38 -2.39 2.87", "H 3.47 -1.03 3.06"], "nearest_atoms_of_the_slab": ["Al 0.00 0.00 0.00", "Ni 1.43 -2.02 -0.24", "Al 2.87 0.00 -0.01", "Ni -1.42 -2.02 -0.23", "Ni 4.29 -2.02 -0.23", "Ni 1.44 2.01 -0.23", "Ni -1.42 2.02 -0.24", "Al 0.00 -4.04 -0.05", "Al 2.87 -4.04 -0.05", "Ni 4.29 2.02 -0.23", "Al -2.85 0.00 -0.04"]}}, "as_the_other_functionals_relaxed_it": {"rev-vdW-DF2": {"lattice_longer_by_percent": 0.8, "distance_from_its_C_to_Al_ang": 3.09}, "vdW-DF2": {"lattice_longer_by_percent": 2.8, "distance_from_its_C_to_Al_ang": 3.48}}, "orbital_levels_from_the_vacuum_eV": {"about": "An empty level within 1.2 eV of the vacuum is left out.", "r²SCAN+rVV10": {"free_adsorbate": {"highest_filled": -5.29}}}, "runs_below": "They are those on the slab with its adsorbate, and any that ran out of memory. The references' had like inputs, and are left out with their warnings. The first steps were stopped after six on purpose, which the DFT code can call a failure.", "run_times": ["relaxations with a learned potential, and not DFT (74 atoms): 37 s on one shared H100.", "search for poses with the learned potential PET-MAD-S 1.6.0 and D3 (74 atoms): 813 s on 16 vCPUs (Intel Xeon).", "r²SCAN+rVV10 first steps from several poses in the DFT code, 3 runs (74 atoms): 316 to 607 s each on 8 vCPUs (AMD EPYC, Intel Xeon).", "r²SCAN+rVV10 relaxation, 3 runs (74 atoms): 366 to 615 s each on 8 vCPUs (AMD EPYC).", "r²SCAN+rVV10 single point, 2 runs (74 atoms): 307 to 491 s each on 8 vCPUs (AMD EPYC, Intel Xeon).", "rev-vdW-DF2 relaxation (74 atoms): 593 s on 8 vCPUs (Intel Xeon).", "rev-vdW-DF2 single point (74 atoms): 259 s on 8 vCPUs (Intel Xeon).", "vdW-DF2 relaxation (74 atoms): 897 s on 8 vCPUs (Intel Xeon).", "vdW-DF2 single point (74 atoms): 161 s on 8 vCPUs (AMD EPYC)."]}